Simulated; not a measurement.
{"formula": "TlLuSe2", "space_group": "R-3m", "property": "relaxed structure and formation energy", "method": {"name": "r²SCAN+rVV10", "program": "our DFT code", "known_error": "On compounds with a large volume per atom in our tests, it missed measured formation enthalpies by 0.06 eV per atom and volumes by 1.7% on average. Its competing phases and elements may have used one too. Put on one zero, their energies agreed within 0.13 meV per atom in nine of ten, but about one magnetic run in fifty ended in another state."}, "notes": ["A learned potential took the relaxation's first steps, and DFT finished it. No distortion of lower symmetry was looked for, except any that an order of spins or orbitals brings, so the crystal may be unstable against one.", "The values with spin–orbit coupling rest on a further run, with no atom moved. All the others leave it out. In our tests on six compounds, our DFT code and VASP differed by 0.01 eV per atom on average in the coupling's effect on the formation energy.", "The hull is built from a list of measured and predicted phases of these elements, in the same method. Most of those were relaxed by a learned potential and then loosely by DFT, which in a few left the potential's cell as it was.", "Without spin–orbit coupling, which lowers free atoms of Tl, Pb, Bi and Po, the cohesive energy is too high.", "The formation energy is relative to hcp Tl, hcp Lu (ferromagnetic in r²SCAN+rVV10, unlike the real metal; the moments lower that metal by about 25 meV per Lu atom) and trigonal Se.", "Our list of phases has no other structure of this formula, so none was compared.", "The gap in r²SCAN+rVV10 is typically 20 to 30% too narrow, by our tests.", "With spin–orbit coupling a gap in r²SCAN+rVV10 is usually too narrow, so it needn't be nearer the real one than the gap without."], "structure": {"cell": {"a": 4.051, "c": 23.132}, "sites": [["Tl", "3a", 0, 0, 0], ["Lu", "3b", 0, 0, 0.5], ["Se", "6c", 0, 0, 0.234]], "relaxed_in": "r²SCAN+rVV10", "before_relaxation": {"source": "a calculated one from the Materials Project", "space_group": "R-3m", "cell": {"a": 4.079, "c": 23.215}, "sites": [["Tl", "3a", 0, 0, 0], ["Lu", "3b", 0, 0, 0.5], ["Se", "6c", 0, 0, 0.2331]]}}, "values": {"formation_energy_eV_per_atom": -1.541, "energy_above_hull_meV_per_atom": 0, "cohesive_energy_eV_per_atom": 4.63, "band_gap_eV": 1.2, "gap_is_direct": false, "least_direct_gap_eV": 2.3, "density_g_per_cm3": 8.14, "volume_Å3_per_atom": 27.4, "magnetic_order": "none", "formation_energy_with_spin_orbit_eV_per_atom": -1.501, "band_gap_with_spin_orbit_eV": 1.02, "least_direct_gap_with_spin_orbit_eV": 2.14, "dimensions_of_bonding": 3, "is_polar": false, "nearest_neighbours_Å": {"Lu–Se": 2.81, "Tl–Se": 3.28}, "neighbours": {"Tl": "6 Se at 3.28 Å [TlSe₆ octahedron, angles 76 to 104°]", "Lu": "6 Se at 2.81 Å [LuSe₆ octahedron]", "Se": "3 Lu at 2.81 Å and 3 Tl at 3.28 Å"}, "lowest_mixture_of_other_formulas": [{"formula": "Lu2Se3", "space_group": "Fddd", "share_of_atoms": 0.625, "formation_energy_eV_per_atom": -2.095, "structure_is_from": "the Materials Project"}, {"formula": "Tl2Se", "space_group": "P3", "share_of_atoms": 0.375, "formation_energy_eV_per_atom": -0.424, "structure_is_by_analogy": true}], "energy_above_that_mixture_meV_per_atom": -72}, "notes_on_the_results": {"notes": ["Through its 6 Se, Tl shares edges with 6 Tl and 6 Lu, and corners with 6 Lu. Through its 6 Se, Lu shares edges with 6 Tl and 6 Lu, and corners with 6 Tl.", "The relaxed crystal is itself among the listed phases, one from the Materials Project, and the Materials Project or the COD lists a sample in its space group.", "No moments survive from a start with parallel spins.", "The band gap is indirect, from the zone-boundary point k = (0, 0, 1.5) to the zone-boundary point k = (0, 0.5, 1). The least direct gap lies at the zone-boundary point k = (0, 0, 1.5). Here k is in the reciprocal axes of the conventional cell."]}, "run_times": {"relaxation_and_ground_state": ["Our DFT code, r²SCAN+rVV10 single point, 2 runs (4 atoms): 6 s (64 k-points) and 7 s (100 k-points, spin-polarised) on 4 vCPUs (AMD EPYC).", "Our DFT code, r²SCAN+rVV10 relaxation, 2 runs (4 atoms): 7 s (392 k-points, 2 steps) and 10 s (100 k-points, 6 steps) on 4 vCPUs (AMD EPYC).", "Our DFT code, r²SCAN+rVV10 single point with band energies, 2 runs (4 atoms, 100 k-points): 5 s (bands at 16 k-points) and 9 s (bands at 68 k-points) on 4 vCPUs (AMD EPYC).", "Our DFT code, r²SCAN+rVV10+SOC single point with band energies (4 atoms, 64 k-points, bands at 9 k-points): 7 s on 4 vCPUs (AMD EPYC).", "Our DFT code, r²SCAN+rVV10+SOC single point with band energies (4 atoms, 64 k-points, with a search for the band edges over many further k-points): 8 s on 16 vCPUs (AMD EPYC).", "Together these used 5.5 vCPU-minutes."]}}